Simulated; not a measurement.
{"formula": "MoSBr3", "space_group": "C2/c", "property": "magnetic ordering temperature, exchange couplings and magnons", "method": {"name": "r²SCAN+U+rVV10 (U = 2.7 eV on Mo) fit to collinear orders' energies, with a classical Monte Carlo", "program": "The DFT code and UppASD 6.0.2", "known_error": "On oxides and fluorides with a U it was mostly too low, and came within a quarter of the measured ordering temperature for 7 of 9 in our first test but only 1 of 11 in a second, where it gave 0.1 to 2 times the measured one, and it was far too high for a ferromagnetic iodide."}, "notes": ["The couplings are from the energies of collinear orders, with the relaxed crystal held. 14 runs were made, in cells of up to 40 atoms. The k-meshes have 12 to 24 points.", "The Curie–Weiss temperature is much rougher than an ordering temperature, and can have the wrong sign where couplings compete.", "A coupling's neighbours are the number of such pairs that an atom of its first site has, on average.", "With the same couplings, quantum spins S would have mean-field and Curie–Weiss temperatures (S + 1)/S times as large as these classical ones.", "With a U the couplings and magnons may still be too strong. Classical spins order too low, which can hide that in the temperature.", "The remaining notes are on the crystal's structure and ground state.", "r²SCAN+U+rVV10 can choose the wrong magnetic order, or give one to a crystal that really has none."], "caution": "The crystal's structure or ground state is in some doubt; see the notes after the results.", "structure": {"cell": {"a": 6.571, "b": 12.884, "c": 12.995, "beta": 99.76}, "sites": [["Mo", "8f", 0.0706, 0.0499, 0.1479], ["S", "8f", 0.1477, 0.1802, 0.287], ["Br", "8f", 0.146, 0.1096, 0.5335], ["Br", "8f", 0.1262, 0.3608, 0.9115], ["Br", "8f", 0.2519, 0.0607, 0.8057]], "relaxed_in": "r²SCAN+U+rVV10 (U = 2.7 eV on Mo)", "starting_structure": "a calculated one from the Alexandria database"}, "values": {"neel_temperature_K": null, "mean_field_temperature_K": null, "curie_weiss_temperature_K": -955, "model_keeps_the_order": true, "magnon_bandwidth_meV": null, "mean_spins_with_what_they_induce_μB": {"Mo": 2.0}, "chief_couplings": [{"pair": "Mo–Mo", "distance_Å": 2.96, "neighbours": 1, "spins": "opposed", "J_meV": -248.0}, {"pair": "Mo–Mo", "distance_Å": 4.01, "neighbours": 1, "spins": "parallel", "J_meV": 2.2}, {"pair": "Mo–Mo", "distance_Å": 5.82, "neighbours": 1, "spins": "opposed", "J_meV": -1.1}, {"pair": "Mo–Mo", "distance_Å": 7.07, "neighbours": 1, "spins": "opposed", "J_meV": -0.6}, {"pair": "Mo–Mo", "distance_Å": 7.21, "neighbours": 2, "spins": "parallel", "J_meV": 0.3}]}, "ground_state": {"method": "r²SCAN+U+rVV10", "program": "dft", "energy_above_hull_meV_per_atom": 144, "magnetic_order": "antiferromagnetic"}, "notes_on_the_results": {"notes": ["They are fitted to E = −Σ J e·e over pairs of unit vectors, so a positive J favours parallel spins. There are 7 couplings, out to 7.2 Å, which take in those of longer bonds. Of the couplings, 2 are too small to tell from none, and taken as none. The fit misses the energies by 0.21 meV per spin, where those energies span 250 meV per spin.", "All of one atom's couplings add up to: Mo +253 meV. In such a sum each counts as positive where it favours this order. In the model, parallel spins lie 250 meV per spin above this order, with the structure held.", "In the model this order is stable against every small turn, so no spiral, canting or other order lies lower.", "In a classical Monte Carlo (UppASD) it is disordered even at a twenty-fifth of the 977 K of mean field, so no ordering temperature or magnons are given. Its couplings of over a twentieth of the strongest join the spins only into small groups.", "The remaining notes are on the crystal's structure and ground state.", "A U works against bonds between atoms of Mo or W, and favours moments in their place. In this crystal, atoms of Mo or W have moments, and their polyhedra share edges or faces. Not all such neighbours really bond. But if these do, their moments, their couplings and the gap may be false, and a form with shorter bonds may be more stable.", "The gap in r²SCAN+U+rVV10 may be too narrow, but a U on Mo or W can also open a gap in a crystal that is really a metal."]}, "run_times": {"this_property": ["r²SCAN+U+rVV10 single point, 14 runs (spin-polarised): from 12 s (20 atoms, 24 k-points) to 60 s (40 atoms, 12 k-points) on 16 vCPUs (Intel Xeon), summing to 7.0 min.", "UppASD, classical Heisenberg Monte Carlo temperature scan with the model's ground state and spin waves (8 spins and 24 couplings per cell, supercells of some thousands of spins): 6 s on 16 vCPUs (AMD EPYC).", "Together these used 1.9 vCPU-hours."]}}